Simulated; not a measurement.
{"formula": "YMnTe3", "space_group": "P2_1/m", "property": "plasma frequency and Fermi velocity", "method": {"name": "r²SCAN+rVV10", "program": "Our DFT code and BoltzTraP2 26.3.1", "known_error": "In our tests on 28 metals, its plasma frequencies missed the measured ones by 13% in the median and were mostly too high, most of all in the magnets Fe and FeSn, at 1.7 and 2.6 times the measured."}, "notes": ["BoltzTraP2 interpolated the bands from 4123 irreducible k-points. The sums over the Fermi surface are at 300 K, without spin–orbit coupling. The plasma frequency is Drude's, unscreened. All electrons are taken to have one mean free path λ, which isn't calculated. Correlations that make electrons heavier are left out.", "These are the figures of the magnetic order that is given, and can change much with that order.", "The remaining notes are on the crystal's structure and ground state.", "r²SCAN+rVV10 can give a metal moments that are too large, or that the real one lacks, and can choose the wrong order."], "values": {"plasma_frequency_eV": 1.69, "rms_fermi_velocity_1e5_m_per_s": 2.94, "resistivity_times_mean_free_path_1e-16_ohm_m2": 56.6, "lowest_plasma_frequency_eV": 1.36, "highest_plasma_frequency_eV": 1.9, "resistivity_times_mean_free_path_along_best_axis_1e-16_ohm_m2": 46.1, "resistivity_times_mean_free_path_along_worst_axis_1e-16_ohm_m2": 79.0, "spin_polarisation_of_current_percent": 91}, "structure": {"cell": {"a": 7.858, "b": 4.198, "c": 8.562, "beta": 94.03}, "sites": [["Y", "2e", 0.1231, 0.25, 0.2852], ["Mn", "2e", 0.6466, 0.25, 0.1626], ["Te", "2e", 0.1214, 0.25, 0.9012], ["Te", "2e", 0.5982, 0.25, 0.8352], ["Te", "2e", 0.7764, 0.25, 0.4635]], "relaxed_in": "r²SCAN+rVV10", "starting_structure": "a calculated one from the Alexandria database"}, "ground_state": {"method": "r²SCAN+rVV10", "program": "our DFT code", "energy_above_hull_meV_per_atom": 76, "magnetic_order": "ferromagnetic"}, "repeats": [{"of": "a sum over the Fermi surface", "report": ["Fermi surface at 300 K, on the structure that our DFT code relaxed, by BoltzTraP2 on VASP's bands in r²SCAN+rVV10 without spin–orbit coupling.", "The plasma frequency is 1.86 eV at 15° from [10−1], 1.71 along b and 1.35 at 20° from [101], with a root mean square of 1.65. The root-mean-square velocity is 2.89 × 10⁵ m/s.", "With one mean free path for all electrons, the resistivity times that path is 47.3 × 10⁻¹⁶ Ω m² at 18° from [10−1], 55.0 along b and 79.1 at 23° from the normal to the bc plane, with a harmonic mean of 57.7.", "The mean plasma frequency is 1.62 eV for the majority spin and 0.35 eV for the minority spin, which add in squares. In this sum the two have 0.34 and 0.01 states per eV and atom, with root-mean-square velocities of 2.88 and 3.07 × 10⁵ m/s. With one relaxation time, the current's spin polarisation is 91%, in favour of the majority spin.", "Each run chooses its own uniform k-mesh, which here has 5,544 points, so part of any difference from another run may be the mesh's."], "run_times": {"this_calculation": ["BoltzTraP2, band interpolation and Boltzmann transport, 4 runs (10 atoms): from 2 s (8 bands, 207 irreducible k-points) to 12 s (8 bands, 1,463 irreducible k-points) on 4 vCPUs, summing to 21 s."]}}], "notes_on_the_results": {"notes": ["The plasma frequency is 1.90 eV at 16° from [10−1], 1.74 along b and 1.36 at 21° from [101], with a root mean square of 1.69.", "The resistivity times λ is 46.1 × 10⁻¹⁶ Ω m² at 19° from [10−1], 53.7 along b and 79.0 at 22° from the normal to the bc plane, with a harmonic mean of 56.6.", "The mean plasma frequency is 1.65 eV for the majority spin and 0.36 eV for the minority spin, which add in squares. In these sums the two spins have 0.34 and 0.01 states per eV and atom, with root-mean-square velocities of 2.93 and 3.09 × 10⁵ m/s. With one relaxation time, the current's spin polarisation is 91%, in favour of the majority spin."]}, "run_times": {"this_property": ["Our DFT code, r²SCAN+rVV10 single point with band energies, 16 runs (10 atoms, 320 k-points, spin-polarised): from 28 s (bands at 80 k-points) to 67 s (bands at 687 k-points) on 16 vCPUs (AMD EPYC), summing to 14 min.", "BoltzTraP2, band interpolation and Boltzmann transport, 4 runs (10 atoms): from 3 s (7 bands, 80 irreducible k-points) to 10 s (8 bands, 1,463 irreducible k-points) on 4 vCPUs (AMD EPYC), summing to 20 s.", "BoltzTraP2, band interpolation and Boltzmann transport (10 atoms, 8 bands, 4,123 irreducible k-points): 44 s on 32 vCPUs (AMD EPYC).", "Together these used 4.2 vCPU-hours."]}}